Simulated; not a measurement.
{"material": "amorphous Ho₂Ti₂O₇ on 4H-SiC", "family": "amorphous insulators on GaN and silicon carbide", "design": {"channel": "4H-SiC", "host": "Ti", "guest": "Ho", "share": 0.5, "nitrogen": 0}, "what": "one periodic stack of amorphous Ho₂Ti₂O₇ and 4H-SiC(0001), with two interfaces", "formula": "Ho18Ti18C120H24O75Si120", "method": "Quenched from the melt with the learned potential PET-MAD, and partly relaxed in r²SCAN (our DFT code) with the channel's inner planes held. The barriers use this stack's line-up, HSE06 edges for the channel, and dielectric-dependent PBE0 edges for the vibrating glass. The channel is two mirrored halves, whose backs are capped with hydrogen and face each other across a gap.", "check_against_measurements": {"summary": "Barriers for holes were compared with 18 photoemission values from three groups, mostly of simple oxides on GaN. A change of insulator within one group's values was 0.63 eV off, against 1.03 eV for predicting no change, but among the metal oxides alone it was hardly better than predicting no change. Barriers for electrons failed the same check (1.6 eV off, no better than no change), and oxynitrides, the interface's own dipole and the other properties are unchecked.", "properties": {"barrier for holes": {"bar": "missed, with an error in a change of 0.63 eV, where 0.5 was allowed and predicting no change gives 1.03", "least_change_taken_as_resolved": "0.65 eV"}}, "failed": {"barrier for electrons": "an error in a change of 1.63 eV, against a bar of 0.50 and 1.60 for predicting no change"}}, "known_limit": "Against 12 measured cases on GaN and SiC, ten of this method's conduction edges were within about 0.8 eV, as often high as low. MgO's was about 3 eV too low, and that of an oxide of Al and Ti 1.5 eV too high. So a change in the barrier for electrons between insulators was no better than predicting none. Where our DFT code holds a lanthanide's 4f shell in the core, it uses pslibrary's PAW files with an added f projector. That projector was set by agreement with VASP, so a repeat in VASP isn't wholly independent.", "caveats": ["The learned potential treated Ho as Y. DFT has Ho with its 4f shell in the core, so the edges leave out any 4f levels.", "By our own rule, a cell is partly crystallised if its cations' strongest Bragg peak is over half a perfect crystal's. Glassy ones have 0.15 to 0.4 of it, and some lie between.", "The hybrid's gaps of these glasses can miss those of real films by about 2 eV either way. Silica's is 9.9 eV against a measured 8.9 (Afanas'ev and Stesmans, 2000), and MgO's barriers on GaN are 2.3 eV for holes and 0.1 for electrons, against a measured 1.2 and 2.8 (Supardan and colleagues, 2019)."], "quench_ps": 13.8, "partly_crystallised": false, "strongest_bragg_peak_of_the_cations": 0.349, "barriers_ev": {"electrons": -0.382, "holes": 2.453}, "r2scan_gap_at_one_k_point_ev": 1.231, "largest_force_left_ev_angstrom": 0.112, "structure_from_learned_potential": {"lattice_angstrom": [[9.228, 5.328, 0.0], [-9.228, 5.328, 0.0], [0.0, 0.0, 44.127]], "sites_fractional": [["Si", 0.0003, 0.5033, 0.6208], ["Si", 0.1657, 0.837, 0.6211], ["Si", 0.0011, 0.001, 0.6216], ["Si", 0.1642, 0.3376, 0.6212], ["Si", 0.3358, 0.6711, 0.6216], ["Si", 0.3345, 0.1719, 0.6207], ["Si", 0.4997, 0.5073, 0.6225], ["Si", 0.6668, 0.8377, 0.6217], ["Si", 0.5005, 0.0072, 0.6227], ["Si", 0.6708, 0.3402, 0.6188], ["Si", 0.8344, 0.6706, 0.6205], ["Si", 0.8366, 0.1747, 0.6218], ["C", 0.1686, 0.6705, 0.6076], ["C", 0.3328, 0.0036, 0.6071], ["C", 0.1659, 0.1701, 0.6074], ["C", 0.3329, 0.5031, 0.6073], ["C", 0.5011, 0.8389, 0.6076], ["C", 0.5013, 0.34, 0.6072], ["C", 0.6673, 0.6708, 0.6073], ["C", 0.8346, 0.0041, 0.6084], ["C", 0.6682, 0.1705, 0.6069], ["C", 0.8365, 0.5063, 0.6058], ["C", 0.9998, 0.8361, 0.6064], ["C", 0.0009, 0.3383, 0.606], ["Si", 0.1672, 0.6672, 0.5643], ["Si", 0.3332, 0.0004, 0.5643], ["Si", 0.1662, 0.167, 0.5643], ["Si", 0.3332, 0.5004, 0.5643], ["Si", 0.5001, 0.8344, 0.5645], ["Si", 0.4999, 0.3347, 0.5641], ["Si", 0.6665, 0.6672, 0.5643], ["Si", 0.8334, 0.0006, 0.5647], ["Si", 0.6668, 0.1668, 0.5642], ["Si", 0.8342, 0.5012, 0.5635], ["Si", 1.0, 0.8338, 0.5639], ["Si", 0.0001, 0.3342, 0.5638], ["C", 0.1667, 0.5, 0.5498], ["C", 0.3333, 0.8333, 0.5498], ["C", 0.1667, 1.0, 0.5498], ["C", 0.3333, 0.3333, 0.5498], ["C", 0.5, 0.6667, 0.5498], ["C", 0.5, 0.1667, 0.5498], ["C", 0.6667, 0.5, 0.5498], ["C", 0.8333, 0.8333, 0.5498], ["C", 0.6667, 1.0, 0.5498], ["C", 0.8333, 0.3333, 0.5498], ["C", 0.0, 0.6667, 0.5498], ["C", 0.0, 0.1667, 0.5498], ["Si", 0.1667, 0.5, 0.5069], ["Si", 0.3333, 0.8333, 0.5069], ["Si", 0.1667, 1.0, 0.5069], ["Si", 0.3333, 0.3333, 0.5069], ["Si", 0.5, 0.6667, 0.5069], ["Si", 0.5, 0.1667, 0.5069], ["Si", 0.6667, 0.5, 0.5069], ["Si", 0.8333, 0.8333, 0.5069], ["Si", 0.6667, 1.0, 0.5069], ["Si", 0.8333, 0.3333, 0.5069], ["Si", 0.0, 0.6667, 0.5069], ["Si", 0.0, 0.1667, 0.5069], ["C", 0.1667, 0.6667, 0.4926], ["C", 0.3333, 0.0, 0.4926], ["C", 0.1667, 0.1667, 0.4926], ["C", 0.3333, 0.5, 0.4926], ["C", 0.5, 0.8333, 0.4926], ["C", 0.5, 0.3333, 0.4926], ["C", 0.6667, 0.6667, 0.4926], ["C", 0.8333, 0.0, 0.4926], ["C", 0.6667, 0.1667, 0.4926], ["C", 0.8333, 0.5, 0.4926], ["C", 0.0, 0.8333, 0.4926], ["C", 0.0, 0.3333, 0.4926], ["Si", 0.1667, 0.6667, 0.4498], ["Si", 0.3333, 0.0, 0.4498], ["Si", 0.1667, 0.1667, 0.4498], ["Si", 0.3333, 0.5, 0.4498], ["Si", 0.5, 0.8333, 0.4498], ["Si", 0.5, 0.3333, 0.4498], ["Si", 0.6667, 0.6667, 0.4498], ["Si", 0.8333, 0.0, 0.4498], ["Si", 0.6667, 0.1667, 0.4498], ["Si", 0.8333, 0.5, 0.4498], ["Si", 0.0, 0.8333, 0.4498], ["Si", 0.0, 0.3333, 0.4498], ["C", 1.0, 0.5, 0.4357], ["C", 0.1667, 0.8333, 0.4357], ["C", 0.0, 0.0, 0.4357], ["C", 0.1667, 0.3333, 0.4357], ["C", 0.3333, 0.6667, 0.4357], ["C", 0.3333, 0.1667, 0.4357], ["C", 0.5, 0.5, 0.4357], ["C", 0.6667, 0.8333, 0.4357], ["C", 0.5, 1.0, 0.4357], ["C", 0.6667, 0.3333, 0.4357], ["C", 0.8333, 0.6667, 0.4357], ["C", 0.8333, 0.1667, 0.4357], ["Si", 1.0, 0.5, 0.3928], ["Si", 0.1667, 0.8333, 0.3928], ["Si", 0.0, 0.0, 0.3928], ["Si", 0.1667, 0.3333, 0.3928], ["Si", 0.3333, 0.6667, 0.3928], ["Si", 0.3333, 0.1667, 0.3928], ["Si", 0.5, 0.5, 0.3928], ["Si", 0.6667, 0.8333, 0.3928], ["Si", 0.5, 1.0, 0.3928], ["Si", 0.6667, 0.3333, 0.3928], ["Si", 0.8333, 0.6667, 0.3928], ["Si", 0.8333, 0.1667, 0.3928], ["C", 0.1667, 0.6667, 0.3785], ["C", 0.3333, 0.0, 0.3785], ["C", 0.1667, 0.1667, 0.3785], ["C", 0.3333, 0.5, 0.3785], ["C", 0.5, 0.8333, 0.3785], ["C", 0.5, 0.3333, 0.3785], ["C", 0.6667, 0.6667, 0.3785], ["C", 0.8333, 0.0, 0.3785], ["C", 0.6667, 0.1667, 0.3785], ["C", 0.8333, 0.5, 0.3785], ["C", 0.0, 0.8333, 0.3785], ["C", 0.0, 0.3333, 0.3785], ["H", 0.1667, 0.6667, 0.3543], ["H", 0.3333, 0.0, 0.3543], ["H", 0.1667, 0.1667, 0.3543], ["H", 0.3333, 0.5, 0.3543], ["H", 0.5, 0.8333, 0.3543], ["H", 0.5, 0.3333, 0.3543], ["H", 0.6667, 0.6667, 0.3543], ["H", 0.8333, 0.0, 0.3543], ["H", 0.6667, 0.1667, 0.3543], ["H", 0.8333, 0.5, 0.3543], ["H", 0.0, 0.8333, 0.3543], ["H", 0.0, 0.3333, 0.3543], ["Si", 0.9971, 0.4978, 0.0017], ["Si", 0.1553, 0.8256, 0.9988], ["Si", 0.0003, 0.0017, 0.9982], ["Si", 0.1656, 0.3371, 0.9991], ["Si", 0.3328, 0.6753, 0.9994], ["Si", 0.3314, 0.162, 0.9975], ["Si", 0.4974, 0.5013, 0.9996], ["Si", 0.6697, 0.8372, 0.9989], ["Si", 0.5067, 0.0052, 0.0004], ["Si", 0.665, 0.3346, 0.9993], ["Si", 0.8285, 0.6675, 0.0], ["Si", 0.8363, 0.1704, 0.9996], ["C", 0.1636, 0.6661, 0.0144], ["C", 0.3307, 0.9955, 0.0124], ["C", 0.1682, 0.1693, 0.0124], ["C", 0.3319, 0.5044, 0.0131], ["C", 0.5029, 0.837, 0.0141], ["C", 0.4969, 0.3324, 0.0131], ["C", 0.663, 0.6678, 0.0141], ["C", 0.8344, 0.003, 0.0135], ["C", 0.6701, 0.1714, 0.0143], ["C", 0.8307, 0.5004, 0.0143], ["C", 0.9967, 0.8344, 0.014], ["C", 1.0, 0.3331, 0.0149], ["Si", 0.1663, 0.6669, 0.0571], ["Si", 0.3324, 0.999, 0.0562], ["Si", 0.1672, 0.1672, 0.0561], ["Si", 0.333, 0.5008, 0.0565], ["Si", 0.5007, 0.8339, 0.0568], ["Si", 0.4993, 0.333, 0.0564], ["Si", 0.6659, 0.667, 0.0568], ["Si", 0.8335, 0.0004, 0.0565], ["Si", 0.6676, 0.1676, 0.057], ["Si", 0.8325, 0.4999, 0.057], ["Si", 0.9996, 0.8338, 0.0567], ["Si", 1.0, 0.3328, 0.0573], ["C", 0.1667, 0.5, 0.0712], ["C", 0.3333, 0.8333, 0.0712], ["C", 0.1667, 1.0, 0.0712], ["C", 0.3333, 0.3333, 0.0712], ["C", 0.5, 0.6667, 0.0712], ["C", 0.5, 0.1667, 0.0712], ["C", 0.6667, 0.5, 0.0712], ["C", 0.8333, 0.8333, 0.0712], ["C", 0.6667, 1.0, 0.0712], ["C", 0.8333, 0.3333, 0.0712], ["C", 0.0, 0.6667, 0.0712], ["C", 0.0, 0.1667, 0.0712], ["Si", 0.1667, 0.5, 0.1141], ["Si", 0.3333, 0.8333, 0.1141], ["Si", 0.1667, 1.0, 0.1141], ["Si", 0.3333, 0.3333, 0.1141], ["Si", 0.5, 0.6667, 0.1141], ["Si", 0.5, 0.1667, 0.1141], ["Si", 0.6667, 0.5, 0.1141], ["Si", 0.8333, 0.8333, 0.1141], ["Si", 0.6667, 1.0, 0.1141], ["Si", 0.8333, 0.3333, 0.1141], ["Si", 0.0, 0.6667, 0.1141], ["Si", 0.0, 0.1667, 0.1141], ["C", 0.1667, 0.6667, 0.1284], ["C", 0.3333, 0.0, 0.1284], ["C", 0.1667, 0.1667, 0.1284], ["C", 0.3333, 0.5, 0.1284], ["C", 0.5, 0.8333, 0.1284], ["C", 0.5, 0.3333, 0.1284], ["C", 0.6667, 0.6667, 0.1284], ["C", 0.8333, 0.0, 0.1284], ["C", 0.6667, 0.1667, 0.1284], ["C", 0.8333, 0.5, 0.1284], ["C", 0.0, 0.8333, 0.1284], ["C", 0.0, 0.3333, 0.1284], ["Si", 0.1667, 0.6667, 0.1712], ["Si", 0.3333, 0.0, 0.1712], ["Si", 0.1667, 0.1667, 0.1712], ["Si", 0.3333, 0.5, 0.1712], ["Si", 0.5, 0.8333, 0.1712], ["Si", 0.5, 0.3333, 0.1712], ["Si", 0.6667, 0.6667, 0.1712], ["Si", 0.8333, 0.0, 0.1712], ["Si", 0.6667, 0.1667, 0.1712], ["Si", 0.8333, 0.5, 0.1712], ["Si", 0.0, 0.8333, 0.1712], ["Si", 0.0, 0.3333, 0.1712], ["C", 1.0, 0.5, 0.1853], ["C", 0.1667, 0.8333, 0.1853], ["C", 0.0, 0.0, 0.1853], ["C", 0.1667, 0.3333, 0.1853], ["C", 0.3333, 0.6667, 0.1853], ["C", 0.3333, 0.1667, 0.1853], ["C", 0.5, 0.5, 0.1853], ["C", 0.6667, 0.8333, 0.1853], ["C", 0.5, 1.0, 0.1853], ["C", 0.6667, 0.3333, 0.1853], ["C", 0.8333, 0.6667, 0.1853], ["C", 0.8333, 0.1667, 0.1853], ["Si", 1.0, 0.5, 0.2282], ["Si", 0.1667, 0.8333, 0.2282], ["Si", 0.0, 0.0, 0.2282], ["Si", 0.1667, 0.3333, 0.2282], ["Si", 0.3333, 0.6667, 0.2282], ["Si", 0.3333, 0.1667, 0.2282], ["Si", 0.5, 0.5, 0.2282], ["Si", 0.6667, 0.8333, 0.2282], ["Si", 0.5, 1.0, 0.2282], ["Si", 0.6667, 0.3333, 0.2282], ["Si", 0.8333, 0.6667, 0.2282], ["Si", 0.8333, 0.1667, 0.2282], ["C", 0.1667, 0.6667, 0.2425], ["C", 0.3333, 0.0, 0.2425], ["C", 0.1667, 0.1667, 0.2425], ["C", 0.3333, 0.5, 0.2425], ["C", 0.5, 0.8333, 0.2425], ["C", 0.5, 0.3333, 0.2425], ["C", 0.6667, 0.6667, 0.2425], ["C", 0.8333, 0.0, 0.2425], ["C", 0.6667, 0.1667, 0.2425], ["C", 0.8333, 0.5, 0.2425], ["C", 0.0, 0.8333, 0.2425], ["C", 0.0, 0.3333, 0.2425], ["H", 0.1667, 0.6667, 0.2668], ["H", 0.3333, 0.0, 0.2668], ["H", 0.1667, 0.1667, 0.2668], ["H", 0.3333, 0.5, 0.2668], ["H", 0.5, 0.8333, 0.2668], ["H", 0.5, 0.3333, 0.2668], ["H", 0.6667, 0.6667, 0.2668], ["H", 0.8333, 0.0, 0.2668], ["H", 0.6667, 0.1667, 0.2668], ["H", 0.8333, 0.5, 0.2668], ["H", 0.0, 0.8333, 0.2668], ["H", 0.0, 0.3333, 0.2668], ["O", 0.8459, 0.8853, 0.7823], ["O", 0.5304, 0.0237, 0.9631], ["Ho", 0.7765, 0.3874, 0.7536], ["Ti", 0.4733, 0.7363, 0.8054], ["Ho", 0.5141, 0.199, 0.6876], ["O", 0.868, 0.2876, 0.852], ["Ti", 0.8431, 0.9452, 0.823], ["O", 0.9978, 0.0037, 0.9617], ["Ti", 0.365, 0.1005, 0.8695], ["Ho", 0.8562, 0.974, 0.9263], ["Ho", 0.072, 0.8029, 0.859], ["Ti", 0.9867, 0.3355, 0.6862], ["O", 0.0492, 0.7162, 0.8039], ["O", 0.0031, 0.2089, 0.7129], ["O", 0.5454, 0.6387, 0.7881], ["O", 0.9759, 0.6616, 0.7038], ["O", 0.7732, 0.397, 0.8052], ["Ho", 0.9172, 0.1303, 0.7584], ["O", 0.7061, 0.1479, 0.7618], ["O", 0.9991, 0.388, 0.7698], ["O", 0.007, 0.2229, 0.9063], ["O", 0.1508, 0.3501, 0.9617], ["O", 0.8288, 0.344, 0.9151], ["O", 0.0136, 0.1269, 0.8143], ["Ti", 0.8159, 0.498, 0.685], ["O", 0.8532, 0.0246, 0.8636], ["O", 0.7112, 0.932, 0.7394], ["O", 0.6909, 0.0382, 0.9118], ["O", 0.1503, 0.3337, 0.6586], ["O", 0.5873, 0.6507, 0.7191], ["O", 0.9297, 0.7752, 0.8995], ["O", 0.1527, 0.3988, 0.8512], ["O", 0.8411, 0.67, 0.6583], ["O", 0.7483, 0.6011, 0.7603], ["Ho", 0.0222, 0.4918, 0.8237], ["O", 0.4892, 0.4997, 0.9621], ["O", 0.3606, 0.244, 0.7186], ["Ho", 0.5539, 0.1397, 0.797], ["O", 0.4974, 0.5321, 0.6596], ["O", 0.8558, 0.1966, 0.6583], ["O", 0.8186, 0.6611, 0.9637], ["O", 0.6693, 0.7715, 0.8958], ["O", 0.5273, 0.1174, 0.8484], ["O", 0.3331, 0.2974, 0.8097], ["Ho", 0.39, 0.4437, 0.8508], ["O", 0.4988, 0.0244, 0.659], ["Ti", 0.0221, 0.3631, 0.9361], ["Ti", 0.2886, 0.076, 0.7416], ["O", 0.1361, 0.8035, 0.9616], ["O", 0.342, 0.7042, 0.9627], ["Ti", 0.1926, 0.1246, 0.8032], ["O", 0.9922, 0.4978, 0.6581], ["O", 0.3969, 0.7864, 0.9016], ["O", 0.3906, 0.2738, 0.8808], ["O", 0.4474, 0.0425, 0.7273], ["O", 0.2567, 0.6336, 0.7941], ["O", 0.1105, 0.533, 0.9114], ["Ho", 0.4913, 0.6749, 0.934], ["O", 0.3393, 0.1843, 0.6577], ["O", 0.3645, 0.5181, 0.8967], ["Ti", 0.5451, 0.9431, 0.7407], ["O", 0.5314, 0.1674, 0.9091], ["Ti", 0.1741, 0.517, 0.7522], ["Ho", 0.1682, 0.1768, 0.6888], ["O", 0.148, 0.1152, 0.7614], ["Ti", 0.7519, 0.7719, 0.7453], ["Ho", 0.4784, 0.3302, 0.9312], ["Ti", 0.2235, 0.7926, 0.7836], ["Ho", 0.7814, 0.6088, 0.81], ["Ti", 0.9916, 0.8263, 0.6867], ["O", 0.2525, 0.9435, 0.8921], ["O", 0.5356, 0.2829, 0.7666], ["Ho", 0.7134, 0.3537, 0.8701], ["O", 0.8855, 0.8503, 0.7163], ["O", 0.6559, 0.8265, 0.6594], ["Ho", 0.4912, 0.4487, 0.7494], ["O", 0.845, 0.1843, 0.9613], ["O", 0.4576, 0.8869, 0.7796], ["O", 0.2925, 0.0052, 0.7835], ["O", 0.3365, 0.1501, 0.9603], ["O", 0.3467, 0.6756, 0.6592], ["O", 0.1415, 0.5076, 0.71], ["O", 0.4366, 0.6826, 0.8452], ["Ti", 0.986, 0.2273, 0.8648], ["O", 0.8867, 0.5696, 0.8561], ["O", 0.1511, 0.8294, 0.6582], ["Ti", 0.2595, 0.6103, 0.8835], ["Ti", 0.5177, 0.6904, 0.6832], ["O", 0.1799, 0.6742, 0.8546], ["Ho", 0.2244, 0.7311, 0.6943], ["Ti", 0.6806, 0.1775, 0.9343], ["O", 0.1671, 0.9673, 0.7102], ["Ti", 0.7493, 0.6655, 0.8804], ["O", 0.99, 0.4849, 0.9645], ["O", 0.1886, 0.7272, 0.7465], ["O", 0.0092, 0.9877, 0.6591], ["O", 0.6765, 0.8411, 0.9615], ["O", 0.2845, 0.4425, 0.7523], ["O", 0.8611, 0.8003, 0.8411], ["Ho", 0.5957, 0.9143, 0.8706], ["O", 0.6828, 0.357, 0.6557], ["O", 0.4504, 0.7964, 0.7122], ["O", 0.2147, 0.032, 0.8396], ["O", 0.6578, 0.326, 0.9617], ["Ho", 0.3321, 0.9125, 0.9363], ["O", 0.6256, 0.5311, 0.8486], ["O", 0.8465, 0.3557, 0.7064], ["Ho", 0.9159, 0.5963, 0.932], ["O", 0.665, 0.4327, 0.7106], ["O", 0.6532, 0.915, 0.8203], ["O", 0.6917, 0.5066, 0.9056]]}, "structure_after_r2scan": {"lattice_angstrom": [[9.228, 5.328, 0.0], [-9.228, 5.328, 0.0], [0.0, 0.0, 44.127]], "sites_fractional": [["Si", 0.0007, 0.4986, 0.6212], ["Si", 0.1658, 0.8319, 0.6213], ["Si", 0.0015, 0.9964, 0.6217], ["Si", 0.1642, 0.3322, 0.6215], ["Si", 0.336, 0.6669, 0.6216], ["Si", 0.3351, 0.1678, 0.6209], ["Si", 0.4994, 0.5026, 0.6223], ["Si", 0.6664, 0.8334, 0.6217], ["Si", 0.5004, 0.0027, 0.6228], ["Si", 0.6702, 0.3355, 0.6193], ["Si", 0.8338, 0.6657, 0.6206], ["Si", 0.8358, 0.1695, 0.6217], ["C", 0.1685, 0.6662, 0.6077], ["C", 0.3326, 0.9996, 0.6074], ["C", 0.1665, 0.1661, 0.6076], ["C", 0.3324, 0.4988, 0.6075], ["C", 0.5011, 0.8351, 0.6077], ["C", 0.5015, 0.3362, 0.6074], ["C", 0.6672, 0.667, 0.6075], ["C", 0.8347, 1.0, 0.6086], ["C", 0.6679, 0.1668, 0.607], ["C", 0.8362, 0.5017, 0.6063], ["C", 0.9998, 0.8316, 0.6066], ["C", 0.0009, 0.334, 0.6064], ["Si", 0.1671, 0.6664, 0.5644], ["Si", 0.3331, 0.9996, 0.5644], ["Si", 0.1663, 0.1663, 0.5643], ["Si", 0.3329, 0.4995, 0.5644], ["Si", 0.5001, 0.8339, 0.5645], ["Si", 0.5, 0.3341, 0.5642], ["Si", 0.6665, 0.6665, 0.5643], ["Si", 0.8334, 0.9998, 0.5646], ["Si", 0.6668, 0.1662, 0.5642], ["Si", 0.8342, 0.5004, 0.5637], ["Si", 0.9999, 0.8331, 0.5639], ["Si", 0.0002, 0.3336, 0.564], ["C", 0.1667, 0.5, 0.5498], ["C", 0.3333, 0.8333, 0.5498], ["C", 0.1667, 1.0, 0.5498], ["C", 0.3333, 0.3333, 0.5498], ["C", 0.5, 0.6667, 0.5498], ["C", 0.5, 0.1667, 0.5498], ["C", 0.6667, 0.5, 0.5498], ["C", 0.8333, 0.8333, 0.5498], ["C", 0.6667, 1.0, 0.5498], ["C", 0.8333, 0.3333, 0.5498], ["C", 0.0, 0.6667, 0.5498], ["C", 0.0, 0.1667, 0.5498], ["Si", 0.1667, 0.5, 0.5069], ["Si", 0.3333, 0.8333, 0.5069], ["Si", 0.1667, 1.0, 0.5069], ["Si", 0.3333, 0.3333, 0.5069], ["Si", 0.5, 0.6667, 0.5069], ["Si", 0.5, 0.1667, 0.5069], ["Si", 0.6667, 0.5, 0.5069], ["Si", 0.8333, 0.8333, 0.5069], ["Si", 0.6667, 1.0, 0.5069], ["Si", 0.8333, 0.3333, 0.5069], ["Si", 0.0, 0.6667, 0.5069], ["Si", 0.0, 0.1667, 0.5069], ["C", 0.1667, 0.6667, 0.4926], ["C", 0.3333, 0.0, 0.4926], ["C", 0.1667, 0.1667, 0.4926], ["C", 0.3333, 0.5, 0.4926], ["C", 0.5, 0.8333, 0.4926], ["C", 0.5, 0.3333, 0.4926], ["C", 0.6667, 0.6667, 0.4926], ["C", 0.8333, 0.0, 0.4926], ["C", 0.6667, 0.1667, 0.4926], ["C", 0.8333, 0.5, 0.4926], ["C", 0.0, 0.8333, 0.4926], ["C", 0.0, 0.3333, 0.4926], ["Si", 0.1667, 0.6667, 0.4498], ["Si", 0.3333, 0.0, 0.4498], ["Si", 0.1667, 0.1667, 0.4498], ["Si", 0.3333, 0.5, 0.4498], ["Si", 0.5, 0.8333, 0.4498], ["Si", 0.5, 0.3333, 0.4498], ["Si", 0.6667, 0.6667, 0.4498], ["Si", 0.8333, 0.0, 0.4498], ["Si", 0.6667, 0.1667, 0.4498], ["Si", 0.8333, 0.5, 0.4498], ["Si", 0.0, 0.8333, 0.4498], ["Si", 0.0, 0.3333, 0.4498], ["C", 1.0, 0.5, 0.4357], ["C", 0.1667, 0.8333, 0.4357], ["C", 0.0, 0.0, 0.4357], ["C", 0.1667, 0.3333, 0.4357], ["C", 0.3333, 0.6667, 0.4357], ["C", 0.3333, 0.1667, 0.4357], ["C", 0.5, 0.5, 0.4357], ["C", 0.6667, 0.8333, 0.4357], ["C", 0.5, 1.0, 0.4357], ["C", 0.6667, 0.3333, 0.4357], ["C", 0.8333, 0.6667, 0.4357], ["C", 0.8333, 0.1667, 0.4357], ["Si", 1.0, 0.5, 0.3928], ["Si", 0.1667, 0.8333, 0.3928], ["Si", 0.0, 0.0, 0.3928], ["Si", 0.1667, 0.3333, 0.3928], ["Si", 0.3333, 0.6667, 0.3928], ["Si", 0.3333, 0.1667, 0.3928], ["Si", 0.5, 0.5, 0.3928], ["Si", 0.6667, 0.8333, 0.3928], ["Si", 0.5, 1.0, 0.3928], ["Si", 0.6667, 0.3333, 0.3928], ["Si", 0.8333, 0.6667, 0.3928], ["Si", 0.8333, 0.1667, 0.3928], ["C", 0.1667, 0.6667, 0.3785], ["C", 0.3333, 0.0, 0.3785], ["C", 0.1667, 0.1667, 0.3785], ["C", 0.3333, 0.5, 0.3785], ["C", 0.5, 0.8333, 0.3785], ["C", 0.5, 0.3333, 0.3785], ["C", 0.6667, 0.6667, 0.3785], ["C", 0.8333, 0.0, 0.3785], ["C", 0.6667, 0.1667, 0.3785], ["C", 0.8333, 0.5, 0.3785], ["C", 0.0, 0.8333, 0.3785], ["C", 0.0, 0.3333, 0.3785], ["H", 0.1667, 0.6667, 0.3543], ["H", 0.3333, 0.0, 0.3543], ["H", 0.1667, 0.1667, 0.3543], ["H", 0.3333, 0.5, 0.3543], ["H", 0.5, 0.8333, 0.3543], ["H", 0.5, 0.3333, 0.3543], ["H", 0.6667, 0.6667, 0.3543], ["H", 0.8333, 0.0, 0.3543], ["H", 0.6667, 0.1667, 0.3543], ["H", 0.8333, 0.5, 0.3543], ["H", 0.0, 0.8333, 0.3543], ["H", 0.0, 0.3333, 0.3543], ["Si", 0.9979, 0.4958, 0.0016], ["Si", 0.1579, 0.8258, 0.9988], ["Si", 0.9996, 0.9996, 0.9987], ["Si", 0.1644, 0.3333, 0.9997], ["Si", 0.3335, 0.6708, 0.9996], ["Si", 0.3311, 0.163, 0.998], ["Si", 0.4977, 0.4972, 0.9999], ["Si", 0.6677, 0.8341, 0.9995], ["Si", 0.503, 0.0029, 0.0003], ["Si", 0.6644, 0.3325, 0.999], ["Si", 0.8295, 0.6665, 0.0], ["Si", 0.8342, 0.1662, 0.9998], ["C", 0.1647, 0.6642, 0.0142], ["C", 0.3302, 0.9957, 0.0127], ["C", 0.1669, 0.1671, 0.013], ["C", 0.332, 0.501, 0.0131], ["C", 0.5014, 0.8353, 0.014], ["C", 0.498, 0.3309, 0.0135], ["C", 0.663, 0.6655, 0.0141], ["C", 0.8331, 0.0001, 0.0137], ["C", 0.6685, 0.1686, 0.0139], ["C", 0.8312, 0.4988, 0.0139], ["C", 0.9976, 0.8329, 0.0139], ["C", 0.9986, 0.3305, 0.0149], ["Si", 0.1665, 0.6664, 0.0569], ["Si", 0.3323, 0.9989, 0.0563], ["Si", 0.1668, 0.1667, 0.0563], ["Si", 0.333, 0.5001, 0.0566], ["Si", 0.5004, 0.8337, 0.0568], ["Si", 0.4997, 0.3328, 0.0566], ["Si", 0.6659, 0.6665, 0.0568], ["Si", 0.8332, 1.0, 0.0567], ["Si", 0.6673, 0.1672, 0.0569], ["Si", 0.8325, 0.4996, 0.0568], ["Si", 0.9998, 0.8334, 0.0566], ["Si", 0.9996, 0.3323, 0.0573], ["C", 0.1667, 0.5, 0.0712], ["C", 0.3333, 0.8333, 0.0712], ["C", 0.1667, 1.0, 0.0712], ["C", 0.3333, 0.3333, 0.0712], ["C", 0.5, 0.6667, 0.0712], ["C", 0.5, 0.1667, 0.0712], ["C", 0.6667, 0.5, 0.0712], ["C", 0.8333, 0.8333, 0.0712], ["C", 0.6667, 1.0, 0.0712], ["C", 0.8333, 0.3333, 0.0712], ["C", 0.0, 0.6667, 0.0712], ["C", 0.0, 0.1667, 0.0712], ["Si", 0.1667, 0.5, 0.1141], ["Si", 0.3333, 0.8333, 0.1141], ["Si", 0.1667, 1.0, 0.1141], ["Si", 0.3333, 0.3333, 0.1141], ["Si", 0.5, 0.6667, 0.1141], ["Si", 0.5, 0.1667, 0.1141], ["Si", 0.6667, 0.5, 0.1141], ["Si", 0.8333, 0.8333, 0.1141], ["Si", 0.6667, 1.0, 0.1141], ["Si", 0.8333, 0.3333, 0.1141], ["Si", 0.0, 0.6667, 0.1141], ["Si", 0.0, 0.1667, 0.1141], ["C", 0.1667, 0.6667, 0.1284], ["C", 0.3333, 0.0, 0.1284], ["C", 0.1667, 0.1667, 0.1284], ["C", 0.3333, 0.5, 0.1284], ["C", 0.5, 0.8333, 0.1284], ["C", 0.5, 0.3333, 0.1284], ["C", 0.6667, 0.6667, 0.1284], ["C", 0.8333, 0.0, 0.1284], ["C", 0.6667, 0.1667, 0.1284], ["C", 0.8333, 0.5, 0.1284], ["C", 0.0, 0.8333, 0.1284], ["C", 0.0, 0.3333, 0.1284], ["Si", 0.1667, 0.6667, 0.1712], ["Si", 0.3333, 0.0, 0.1712], ["Si", 0.1667, 0.1667, 0.1712], ["Si", 0.3333, 0.5, 0.1712], ["Si", 0.5, 0.8333, 0.1712], ["Si", 0.5, 0.3333, 0.1712], ["Si", 0.6667, 0.6667, 0.1712], ["Si", 0.8333, 0.0, 0.1712], ["Si", 0.6667, 0.1667, 0.1712], ["Si", 0.8333, 0.5, 0.1712], ["Si", 0.0, 0.8333, 0.1712], ["Si", 0.0, 0.3333, 0.1712], ["C", 1.0, 0.5, 0.1853], ["C", 0.1667, 0.8333, 0.1853], ["C", 0.0, 0.0, 0.1853], ["C", 0.1667, 0.3333, 0.1853], ["C", 0.3333, 0.6667, 0.1853], ["C", 0.3333, 0.1667, 0.1853], ["C", 0.5, 0.5, 0.1853], ["C", 0.6667, 0.8333, 0.1853], ["C", 0.5, 1.0, 0.1853], ["C", 0.6667, 0.3333, 0.1853], ["C", 0.8333, 0.6667, 0.1853], ["C", 0.8333, 0.1667, 0.1853], ["Si", 1.0, 0.5, 0.2282], ["Si", 0.1667, 0.8333, 0.2282], ["Si", 0.0, 0.0, 0.2282], ["Si", 0.1667, 0.3333, 0.2282], ["Si", 0.3333, 0.6667, 0.2282], ["Si", 0.3333, 0.1667, 0.2282], ["Si", 0.5, 0.5, 0.2282], ["Si", 0.6667, 0.8333, 0.2282], ["Si", 0.5, 1.0, 0.2282], ["Si", 0.6667, 0.3333, 0.2282], ["Si", 0.8333, 0.6667, 0.2282], ["Si", 0.8333, 0.1667, 0.2282], ["C", 0.1667, 0.6667, 0.2425], ["C", 0.3333, 0.0, 0.2425], ["C", 0.1667, 0.1667, 0.2425], ["C", 0.3333, 0.5, 0.2425], ["C", 0.5, 0.8333, 0.2425], ["C", 0.5, 0.3333, 0.2425], ["C", 0.6667, 0.6667, 0.2425], ["C", 0.8333, 0.0, 0.2425], ["C", 0.6667, 0.1667, 0.2425], ["C", 0.8333, 0.5, 0.2425], ["C", 0.0, 0.8333, 0.2425], ["C", 0.0, 0.3333, 0.2425], ["H", 0.1667, 0.6667, 0.2668], ["H", 0.3333, 0.0, 0.2668], ["H", 0.1667, 0.1667, 0.2668], ["H", 0.3333, 0.5, 0.2668], ["H", 0.5, 0.8333, 0.2668], ["H", 0.5, 0.3333, 0.2668], ["H", 0.6667, 0.6667, 0.2668], ["H", 0.8333, 0.0, 0.2668], ["H", 0.6667, 0.1667, 0.2668], ["H", 0.8333, 0.5, 0.2668], ["H", 0.0, 0.8333, 0.2668], ["H", 0.0, 0.3333, 0.2668], ["O", 0.847, 0.8798, 0.7818], ["O", 0.5189, 0.0179, 0.9627], ["Ho", 0.7811, 0.3684, 0.7544], ["Ti", 0.475, 0.7124, 0.806], ["Ho", 0.512, 0.1864, 0.6876], ["O", 0.8732, 0.2734, 0.8525], ["Ti", 0.8434, 0.927, 0.8233], ["O", 0.9941, 0.0011, 0.9622], ["Ti", 0.3657, 0.0836, 0.8692], ["Ho", 0.8479, 0.973, 0.9287], ["Ho", 0.0764, 0.7784, 0.859], ["Ti", 0.9867, 0.3189, 0.6861], ["O", 0.0559, 0.7003, 0.8047], ["O", 0.0022, 0.1922, 0.7127], ["O", 0.5434, 0.6054, 0.7919], ["O", 0.9743, 0.6502, 0.7041], ["O", 0.7973, 0.3943, 0.8039], ["Ho", 0.9151, 0.1141, 0.758], ["O", 0.7112, 0.135, 0.7636], ["O", 0.0057, 0.3648, 0.7697], ["O", 0.9994, 0.2054, 0.9065], ["O", 0.1477, 0.3407, 0.9621], ["O", 0.8279, 0.333, 0.9151], ["O", 0.0177, 0.1087, 0.817], ["Ti", 0.8159, 0.4843, 0.6858], ["O", 0.8483, 0.0055, 0.8639], ["O", 0.711, 0.92, 0.7389], ["O", 0.6754, 0.0235, 0.9116], ["O", 0.1496, 0.3219, 0.659], ["O", 0.5936, 0.6443, 0.7189], ["O", 0.933, 0.7446, 0.8984], ["O", 0.1587, 0.3829, 0.8529], ["O", 0.8407, 0.6623, 0.6586], ["O", 0.7555, 0.5963, 0.76], ["Ho", 0.0239, 0.4742, 0.8241], ["O", 0.4902, 0.4908, 0.9623], ["O", 0.3609, 0.2305, 0.7196], ["Ho", 0.5463, 0.1178, 0.7958], ["O", 0.4975, 0.524, 0.6597], ["O", 0.8527, 0.1867, 0.6584], ["O", 0.8198, 0.6605, 0.9636], ["O", 0.6771, 0.7595, 0.8971], ["O", 0.5312, 0.1161, 0.8469], ["O", 0.3312, 0.2703, 0.811], ["Ho", 0.394, 0.4223, 0.8504], ["O", 0.4991, 0.0167, 0.6592], ["Ti", 0.0183, 0.3494, 0.9366], ["Ti", 0.2832, 0.0588, 0.7414], ["O", 0.1445, 0.8027, 0.9618], ["O", 0.3462, 0.693, 0.9624], ["Ti", 0.1899, 0.0999, 0.8042], ["O", 0.9956, 0.4918, 0.6588], ["O", 0.4004, 0.7585, 0.9013], ["O", 0.3676, 0.246, 0.8807], ["O", 0.4572, 0.0384, 0.729], ["O", 0.2586, 0.6139, 0.7942], ["O", 0.1173, 0.5152, 0.9118], ["Ho", 0.4971, 0.661, 0.9343], ["O", 0.3411, 0.1779, 0.6581], ["O", 0.3752, 0.4956, 0.8977], ["Ti", 0.5428, 0.926, 0.7403], ["O", 0.5347, 0.1704, 0.9076], ["Ti", 0.1785, 0.4978, 0.7521], ["Ho", 0.1703, 0.1649, 0.6886], ["O", 0.1456, 0.0945, 0.762], ["Ti", 0.7602, 0.7634, 0.744], ["Ho", 0.4646, 0.3206, 0.9296], ["Ti", 0.2252, 0.7713, 0.7831], ["Ho", 0.7805, 0.5867, 0.8099], ["Ti", 0.9917, 0.8139, 0.6853], ["O", 0.2622, 0.9222, 0.8914], ["O", 0.552, 0.2842, 0.7694], ["Ho", 0.7161, 0.337, 0.8704], ["O", 0.8967, 0.8491, 0.716], ["O", 0.6551, 0.82, 0.6595], ["Ho", 0.5042, 0.4386, 0.7482], ["O", 0.8397, 0.173, 0.9611], ["O", 0.458, 0.8663, 0.7793], ["O", 0.2947, 0.986, 0.7826], ["O", 0.336, 0.1605, 0.9612], ["O", 0.3468, 0.6682, 0.6592], ["O", 0.1421, 0.4882, 0.7099], ["O", 0.4369, 0.6579, 0.8456], ["Ti", 0.9873, 0.2076, 0.8648], ["O", 0.8909, 0.5492, 0.8551], ["O", 0.1504, 0.8178, 0.6586], ["Ti", 0.2602, 0.5797, 0.8832], ["Ti", 0.5182, 0.6814, 0.6827], ["O", 0.1829, 0.6517, 0.8553], ["Ho", 0.2148, 0.7055, 0.6938], ["Ti", 0.6712, 0.169, 0.9341], ["O", 0.1714, 0.9555, 0.7095], ["Ti", 0.7532, 0.6494, 0.8804], ["O", 0.9899, 0.4773, 0.9643], ["O", 0.1838, 0.7024, 0.7463], ["O", 0.012, 0.9813, 0.6592], ["O", 0.6715, 0.836, 0.9619], ["O", 0.297, 0.433, 0.752], ["O", 0.8608, 0.7802, 0.8407], ["Ho", 0.5976, 0.8871, 0.8713], ["O", 0.6803, 0.3475, 0.6565], ["O", 0.442, 0.7778, 0.7129], ["O", 0.214, 0.0039, 0.8392], ["O", 0.6591, 0.3241, 0.9612], ["Ho", 0.331, 0.8738, 0.9353], ["O", 0.6286, 0.504, 0.8492], ["O", 0.8497, 0.3457, 0.7067], ["Ho", 0.8983, 0.5729, 0.9331], ["O", 0.6644, 0.4162, 0.7119], ["O", 0.6499, 0.8897, 0.8212], ["O", 0.6886, 0.4915, 0.9058]]}, "definitions": "The barrier for holes is the channel's valence edge less the insulator's, and that for electrons is the insulator's conduction edge less the channel's. By our own rule, the glass's valence edge passes over one filled level for every 20 anions, which in oxides usually puts it 0.2 to 0.7 eV under the highest, and with nitrogen can put it further. Its conduction edge passes over up to as many empty levels that are spread over fewer than ten atoms.", "run_times": ["r²SCAN and HSE06 on the channel's crystal in our DFT code (8 atoms): 8 s on 16 vCPUs (Intel Xeon).", "melt, quench and vibrations of the glass with PET-MAD, 6 runs (99 atoms): 982 to 1,122 s each on 4 vCPUs (Intel Xeon).", "r²SCAN relaxation of the glass in our DFT code, 6 runs (99 atoms): 205 to 442 s each on 16 vCPUs (AMD EPYC, Intel Xeon).", "levels of the glass in our DFT code, once with HSE06 and twice with dielectric-dependent PBE0, 6 runs (99 atoms): 241 to 452 s each on 16 vCPUs (AMD EPYC).", "melt and quench of the insulator on the channel with PET-MAD, 10 runs (279 atoms): 628 to 1,791 s each on 16 vCPUs (AMD EPYC, Intel Xeon).", "r²SCAN relaxation of the stack in our DFT code, 10 runs (375 atoms): 253 to 463 s each on 16 vCPUs (AMD EPYC, Intel Xeon)."]}